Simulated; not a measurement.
{"formula": "NaAg2PuCl6", "space_group": "R-3", "property": "magnetic ground state among collinear orders", "method": {"name": "r²SCAN+U (U = 1 eV on Pu)", "program": "dft", "known_error": "Our tests don't give its error for the magnetic order of a compound of Np or Pu, and it can choose the wrong order, or give one to a crystal that really has none."}, "notes": ["The moments are spins alone, and a site's is that within a sphere whose radius is about 0.4 of its atom's shortest bond.", "The values with spin–orbit coupling rest on a further run, with no atom moved and the spins started along c. All the others leave it out. A small change in an actinide's spin doesn't show that the coupling matters little.", "The moments on plutonium are the spins alone, without the orbital moment, which opposes the spin and is usually as large or larger. The real moments on plutonium, and their order, may be quite different, or they may vanish. With five 5f electrons plutonium's real moment is about 1 μB at most, and with six it is zero, so a larger spin here doesn't mean a larger real moment.", "With spin–orbit coupling a gap in r²SCAN+U is usually too narrow, so it needn't be nearer the real one than the gap without."], "caution": "Some of these results are doubtful; see the notes after them.", "values": {"magnetic_order": "ferromagnetic", "kind_of_order_is_decided_in_this_method": false, "net_moment_μB_per_formula_unit": 5.0, "magnetisation_T": 0.22, "site_moments_μB": {"Pu": 4.73}, "with_spin_orbit": {"sizes_of_spin_moments_μB": {"Pu": 4.56}, "net_spin_moment_μB_per_formula_unit": 4.86}, "without_it_on_the_same_k_points": {"sizes_of_spin_moments_μB": {"Pu": 4.73}, "net_spin_moment_μB_per_formula_unit": 5.0}, "list_of_orders": [{"order": "parallel spins", "energy_meV_per_magnetic_atom": 0}, {"order": "spins opposed in 2/3 of the Pu–Pu pairs at 6.91 Å and none at 7.55 Å", "energy_meV_per_magnetic_atom": 0.0}, {"order": "spins opposed in 2/3 of the Pu–Pu pairs at 6.91 Å and all at 7.55 Å", "energy_meV_per_magnetic_atom": 0.1}, {"order": "spins opposed in none of the Pu–Pu pairs at 6.91 Å and all at 7.55 Å", "energy_meV_per_magnetic_atom": 0.1}]}, "structure": {"cell": {"a": 6.908, "c": 19.331}, "sites": [["Na", "3a", 0, 0, 0], ["Ag", "6c", 0, 0, 0.3106], ["Pu", "3b", 0, 0, 0.5], ["Cl", "18f", 0.0099, 0.317, 0.5874]], "relaxed_in": "r²SCAN+U (U = 1 eV on Pu)", "starting_structure": "a calculated one from the Alexandria database"}, "ground_state": {"method": "r²SCAN+U", "program": "dft", "energy_above_hull_meV_per_atom": 24}, "notes_on_the_results": {"notes": ["By their coarse meshes of k-points, the list's energies can be several meV off.", "The lowest orders that were compared lie within 1 meV per magnetic atom of each other, so in this method the crystal would order only below about 10 K, if at all, unless other pairs of spins couple more strongly.", "The magnetic order is undecided, since the lowest states are too close to rank with confidence. One of them has opposed spins and no net moment, and the values are for another.", "This is the lowest state found from eight collinear starts. The list's distances and energies, per Pu, are from rougher runs with fewer k-points, on the structure relaxed from parallel spins. With the full k-points, and relaxed only where that promised a gain, the best other state lies 0.1 meV per Pu higher.", "An order of the f orbitals strains the crystal by up to 0.4%, which is averaged out in the structure that is given.", "The electrons with a U may settle in several states, and this is the lowest that a search found in this cell. The orbitals with a U have less symmetry than the starting structure, and the atoms were free to follow. A run that starts from free atoms' orbitals, with high parallel spins, ends instead in another insulating state. That lies 2 meV per atom above the lowest state that a search of the orbitals finds, with both on a starting guess that a learned potential had relaxed and DFT hadn't."]}}